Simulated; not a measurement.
{"formula": "Hf3Nb2Ga3", "space_group": "P6_3/mcm", "property": "Raman spectrum", "method": {"name": "harmonic modes at Γ, from force constants by perturbation theory in r²SCAN", "program": "The DFT code, with our own scripts for the modes and their symmetries", "known_error": "In our tests on 8 metals, half of 23 measured Raman lines were met within 2.1%, but three were 13 to 15% off."}, "notes": ["The lines' areas aren't calculated.", "The k-points can move a metal's low modes far: in our tests a denser mesh raised one by half in one metal, and made a large imaginary one real in another.", "The values leave out spin–orbit coupling."], "caution": "Some of these results are doubtful; see the notes after them.", "values": {"lines_allowed_by_symmetry": 10, "strongest_line_cm-1": null, "strongest_line_percent_of_area": null, "strongest_line_efficiency_1e-9_per_cm_per_sr": null, "total_efficiency_1e-9_per_cm_per_sr": null, "lines": [{"frequency_cm-1": 69, "symmetry": "E1g", "kinetic_energy_and_motion": "Hf 58%, Ga 31%"}, {"frequency_cm-1": 86, "symmetry": "E2g", "kinetic_energy_and_motion": "Hf 90%"}, {"frequency_cm-1": 116, "symmetry": "E2g", "kinetic_energy_and_motion": "Hf 74%, Ga 17%"}, {"frequency_cm-1": 117, "symmetry": "A1g", "kinetic_energy_and_motion": "Hf 88%"}, {"frequency_cm-1": 123, "symmetry": "E1g", "kinetic_energy_and_motion": "Hf 41%, Ga 33%, Nb 26%"}, {"frequency_cm-1": 154, "symmetry": "E2g", "kinetic_energy_and_motion": "Nb 63%, Ga 24%"}, {"frequency_cm-1": 206, "symmetry": "A1g", "kinetic_energy_and_motion": "Ga 88%"}, {"frequency_cm-1": 224, "symmetry": "E1g", "kinetic_energy_and_motion": "Nb 63%, Ga 36%"}, {"frequency_cm-1": 224, "symmetry": "E2g", "kinetic_energy_and_motion": "Ga 81%, Hf 18%"}, {"frequency_cm-1": 232, "symmetry": "E2g", "kinetic_energy_and_motion": "Ga 70%, Nb 26%"}], "optical_modes_by_where_symmetry_allows_them": {"Raman": "2A1g + 3E1g + 5E2g", "infrared": "2A2u + 4E1u", "neither Raman nor infrared": "3A2g + B1g + 3B1u + 2B2g + 2B2u + 3E2u"}}, "structure": {"cell": {"a": 7.9, "c": 5.437}, "sites": [["Hf", "6g", 0.2472, 0, 0.25], ["Nb", "4d", "1/3", "2/3", 0], ["Ga", "6g", 0.6039, 0, 0.25]], "relaxed_in": "r²SCAN", "starting_structure": "a measured one from the Crystallography Open Database"}, "ground_state": {"method": "r²SCAN", "program": "dft", "energy_above_hull_meV_per_atom": 0, "magnetic_order": "none"}, "notes_on_the_results": {"notes": ["In r²SCAN the crystal has no gap, so any laser would be in resonance.", "A separate calculation of its harmonic spectrum, by frozen waves, found no imaginary mode at its own wavevectors."]}, "run_times": {"this_property": ["r²SCAN DFPT Γ-point phonons with their ground state (16 atoms, 441 k-points): 38 min on 16 vCPUs (AMD EPYC)."]}}